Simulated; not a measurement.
{"formula": "Y3AlO6", "space_group": "R-3", "property": "effective masses", "method": {"name": "r²SCAN without spin–orbit coupling or phonons, as the bare bands' conductivity masses, averaged over each edge's carriers at 300 K", "program": "The DFT code and BoltzTraP2 26.3.1", "known_error": "In our tests against HSE06 with spin–orbit coupling, r²SCAN's mean masses were 8% off for the electrons of 12 semiconductors and 13% off for the holes of nine, which were mostly too light."}, "notes": ["A carrier's mass is the harmonic mean over directions.", "The distance to the next band is the least at one k-point, among the states within 0.1 eV of the edge.", "Coordinates of k are in the reciprocal axes of the conventional cell.", "The remaining notes are on the crystal's structure and ground state.", "The gap in r²SCAN is typically 20 to 30% too narrow, by our tests."], "values": {"electron_mass_mₑ": 1.7, "electron_masses_by_direction_mₑ": {"in the ab plane": 1.7, "along c": 1.6}, "electron_density_of_states_mass_mₑ": 4.3, "effective_density_of_conduction_states_at_300_K_per_cm3": 2.2e+20, "conduction_bottom_at": "zone-boundary point k = (0.5, 0.5, 0)", "distance_to_the_next_conduction_band_eV": 0.09, "hole_mass_mₑ": 2.3, "hole_masses_by_direction_mₑ": {"in the ab plane": 2.5, "along c": 2.0}, "hole_density_of_states_mass_mₑ": 6.0, "effective_density_of_valence_states_at_300_K_per_cm3": 3.7e+20, "valence_top_at": "zone-boundary point k = (0.5, 0.5, 0)", "distance_to_the_next_valence_band_eV": 0.02}, "structure": {"cell": {"a": 9.245, "c": 10.577}, "sites": [["Y", "18f", 0.0419, 0.2681, 0.2024], ["Al", "3a", 0, 0, 0], ["Al", "3b", 0, 0, 0.5], ["O", "18f", 0.0273, 0.1809, 0.8911], ["O", "18f", 0.0284, 0.1955, 0.4033]], "relaxed_in": "r²SCAN", "starting_structure": "a calculated one from the Materials Project"}, "ground_state": {"method": "r²SCAN", "program": "dft", "energy_above_hull_meV_per_atom": 59, "magnetic_order": "none"}, "notes_on_the_results": {"notes": ["The remaining notes are on the crystal's structure and ground state.", "Another structure of this formula, one from the Materials Project in space group Cmc2_1, lies 43 meV per atom below the crystal."]}, "run_times": {"this_property": ["r²SCAN single point with band energies, 6 runs (20 atoms, 54 k-points): from 4 s (bands at 46 k-points) to 25 s (bands at 320 k-points) on 16 vCPUs, summing to 84 s.", "BoltzTraP2, band interpolation and Boltzmann transport (20 atoms, 9 bands, 635 irreducible k-points): 27 s on 4 vCPUs (AMD EPYC).", "Together these used 24 vCPU-minutes."]}}